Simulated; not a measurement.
{"formula": "CrNbN", "space_group": "P4/nmm", "property": "phonon-limited electrical resistivity", "method": {"name": "An attempt at harmonic phonons and their coupling to each spin's electrons by linear response in PBEsol, without spin–orbit coupling", "program": "dft", "known_error": "It leaves out magnons and disorder of the spins, and in our tests it gave 0.24 to 0.79 times the measured resistivities of seven magnets that are ordered at 300 K, and Fe's current a polarisation of 21%, against 77% measured in a film (arXiv:2412.20531)."}, "notes": ["It's in PBEsol since we don't run r²SCAN's linear response on magnets.", "The remaining notes are on the crystal's structure and ground state.", "r²SCAN can give a metal moments that are too large, or that the real one lacks, and can choose the wrong order.", "r²SCAN puts the magnetic metals Cr, Fe and Co too low in energy beside many of their compounds, so this crystal's energy above the hull may be too high."], "structure": {"origin_choice": 2, "cell": {"a": 3.027, "c": 7.405}, "sites": [["Cr", "2c", 0.25, 0.25, 0.0895], ["Nb", "2c", 0.25, 0.25, 0.6745], ["N", "2c", 0.25, 0.25, 0.3636]], "relaxed_in": "r²SCAN", "starting_structure": "a measured one from the Crystallography Open Database"}, "values": {"resistivity_300K_microohm_cm": null}, "ground_state": {"method": "r²SCAN", "program": "dft", "energy_above_hull_meV_per_atom": 70, "magnetic_order": "antiferromagnetic"}, "notes_on_the_results": {"notes": ["No value is given. PBEsol loses its moments, so the response would be of another state than the ground state's. Either state may be the real one."]}, "run_times": {"this_property": ["PBEsol single point, 3 runs (12 atoms): from 7 s (64 k-points, spin-polarised) to 28 s (676 k-points, spin-polarised) on 4 vCPUs (Intel Xeon), summing to 52 s.", "PBEsol relaxation (12 atoms, 288 k-points, 7 steps): 34 s on 4 vCPUs (Intel Xeon).", "Together these used 5.7 vCPU-minutes."]}}